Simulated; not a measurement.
{"material": "amorphous In₇₆Ga₁₂Sn₁₂ oxide", "family": "amorphous oxide semiconductors", "design": {"base": "In", "second": "Sn", "second_percent": 12, "third": "Ga", "third_percent": 12, "fourth": null, "fourth_percent": 0}, "nominal_atomic_percent": {"Ga": 4.69, "In": 29.69, "O": 60.94, "Sn": 4.69}, "method": "One cell of this glass, which learned potentials quenched from the melt and DFT then relaxed. One cell's values scatter about the glass's. Springs kept the hot anions from pairing. So fast a quench leaves more disorder than a real glass has, and the composition may really crystallise or unmix. VASP then calculated the cells in r²SCAN+rVV10 at one k-point, without spin. A cell counts as relaxed if no force is over 0.15 eV/Å. A learned potential proposes how the ions follow a strain or a field, and directions in which it slides are pinned. That can leave one cell's modulus a fifth too high. The moduli are Voigt's averages, an upper bound. Neighbours are counted within 1.32 times the cation's usual distance to its three nearest anions, and their means are over the cations. The mean bond length averages each kind of bond's median. The formation energy is from the elements' crystals and molecules, whose runs had their own cutoff and k-meshes, with no correction. The electrons' responses are plain r²SCAN's. ε∞ is from our DFT code, by perturbation theory on a 3×3×3 mesh, with the cells as VASP had relaxed them. The ions' part of κ is VASP's, with Born charges from a finite field at one k-point. The spectrum is VASP's, of independent electrons on a 3×3×3 mesh, with the empty bands raised by HSE06's shift. Tauc's line is fitted where α is 30,000 to 200,000 per cm, and no gap is given where it ends well below the cells' lowest transitions. The index is at 633 nm, from our DFT code's ε∞, with that spectrum's dispersion.", "check_against_measurements": {"summary": "Against measurements on dense films and bulk glasses of oxides and oxynitrides, this method's mean error, and its root-mean-square error in a change, were: density 1% low and 5% (45 cases); Young's modulus 18% low and 21% (29 cases); index 1% high and 3% (34 cases); dielectric constant κ 3% low and 37% (76 cases); Tauc gap 13% low and 23% (31 cases, and 1 with no value). Over amorphous materials of all sorts, they were 1% high and 2% for 50 bond lengths, and 1% high and 13% for 53 coordination numbers. No formation energy or thermal conductivity was compared. Those cases had ε∞ from VASP's finite field at one k-point, so the index and κ with our DFT code's ε∞ haven't been compared with measurements.", "properties": {"density": {"bar": "met", "least_change_taken_as_resolved": "12%"}, "Young's modulus": {"bar": "missed, with an error in a change of 21% (23% among films), against a bar of 11% and 64% for predicting no change", "least_change_taken_as_resolved": "26%"}, "refractive index": {"bar": "missed, with an error in a change of 4.1% among films, against a bar of 3.5% and 19% for predicting no change", "least_change_taken_as_resolved": "7%"}, "dielectric constant κ": {"bar": "missed, with an error in a change of 37% (45% among films), against a bar of 15% and 90% for predicting no change", "least_change_taken_as_resolved": "57%"}, "mean bond length": {"bar": "missed, with an error in a change of 2.7% among films, against a bar of 2% and 22% for predicting no change", "least_change_taken_as_resolved": "4%"}, "mean coordination number": {"bar": "missed, with an error in a change of 13% (15% among films), against a bar of 10% and 69% for predicting no change", "least_change_taken_as_resolved": "17%"}}}, "atoms_in_the_cell": {"Ga": 4, "In": 30, "O": 61, "Sn": 5}, "density_g_per_cm3": 6.641, "youngs_modulus_gpa": 108.132, "mean_coordination": 5.564, "mean_bond_length_angstrom": 2.128, "formation_energy_ev_per_atom": -1.792, "static_dielectric_constant": 15.029, "refractive_index": 2.156, "bulk_modulus_gpa": 91.358, "shear_modulus_gpa": 41.502, "electronic_dielectric_constant": 4.366, "hse06_gap_between_levels_at_gamma_ev": 2.203, "failures": [], "structure_from_the_learned_potential": {"cubic_cell_side_angstrom": 11.007, "positions_angstrom": {"Ga": [[2.57, 3.232, 4.564], [5.769, 4.599, 4.594], [3.789, 6.423, 3.78], [7.456, 0.856, 5.881]], "In": [[6.986, 8.392, 2.417], [0.9, 6.137, 5.575], [6.454, 8.212, 5.752], [8.775, 6.219, 4.666], [2.84, 0.424, 9.597], [4.414, 2.391, 2.099], [9.364, 6.473, 7.767], [6.722, 5.15, 7.808], [0.721, 8.066, 2.925], [2.794, 4.984, 0.761], [5.672, 7.876, 9.106], [0.368, 2.525, 0.321], [9.983, 0.779, 8.47], [6.689, 10.871, 8.649], [10.161, 0.76, 3.219], [5.138, 2.727, 10.018], [3.404, 8.107, 0.692], [4.679, 2.419, 6.938], [0.843, 8.84, 8.322], [5.974, 5.538, 0.632], [8.564, 4.027, 10.382], [0.612, 9.711, 0.393], [3.63, 9.265, 6.549], [1.73, 3.466, 8.209], [0.328, 6.521, 10.741], [9.656, 9.304, 5.476], [3.248, 6.044, 8.454], [0.19, 4.745, 2.536], [8.506, 8.341, 10.643], [10.274, 3.122, 5.415]], "O": [[4.891, 9.241, 4.779], [10.869, 10.426, 6.917], [2.665, 2.382, 6.269], [8.029, 9.78, 1.239], [2.026, 9.267, 1.865], [3.832, 9.836, 10.454], [10.577, 6.48, 3.675], [2.236, 7.231, 4.343], [5.573, 9.288, 7.5], [10.414, 4.578, 0.333], [8.562, 1.861, 4.821], [8.888, 10.413, 9.693], [1.338, 6.282, 1.615], [6.683, 1.051, 10.779], [1.685, 2.167, 9.791], [10.341, 7.576, 9.196], [6.01, 3.869, 6.305], [3.829, 4.555, 4.256], [6.428, 9.472, 10.176], [6.452, 4.342, 9.768], [4.065, 6.342, 1.928], [7.646, 7.145, 9.129], [9.9, 3.24, 3.118], [10.594, 7.692, 6.414], [5.144, 8.946, 1.685], [10.715, 0.572, 1.146], [2.571, 10.807, 7.63], [3.241, 1.765, 3.655], [5.1, 6.502, 7.609], [4.577, 3.936, 0.713], [7.595, 4.747, 4.032], [10.312, 8.137, 0.877], [5.336, 0.461, 2.495], [8.757, 4.593, 8.413], [4.062, 1.314, 0.269], [9.997, 5.078, 6.024], [9.493, 2.065, 10.269], [3.896, 3.711, 8.501], [1.872, 5.183, 9.888], [5.901, 3.056, 3.413], [4.946, 1.145, 8.597], [0.694, 10.622, 9.545], [2.63, 10.503, 5.071], [8.329, 1.247, 2.24], [5.496, 6.53, 4.495], [7.996, 8.12, 4.17], [7.688, 6.645, 6.457], [1.708, 3.403, 1.678], [4.432, 6.686, 10.351], [1.051, 4.213, 4.49], [10.599, 9.763, 3.729], [1.721, 8.1, 10.302], [7.489, 3.971, 1.166], [7.812, 10.037, 5.985], [2.477, 7.869, 7.481], [5.571, 0.962, 5.629], [0.155, 2.163, 7.289], [0.435, 1.487, 4.667], [1.804, 5.197, 7.157], [7.393, 6.96, 0.998], [7.937, 1.2, 7.661]], "Sn": [[4.364, 0.093, 4.192], [5.347, 10.63, 0.581], [7.865, 3.08, 2.941], [1.392, 0.666, 6.215], [8.577, 0.522, 0.392]]}}, "structure_relaxed_by_dft": {"cubic_cell_side_angstrom": 10.979, "positions_angstrom": {"Ga": [[2.55, 3.221, 4.553], [5.769, 4.586, 4.592], [3.795, 6.414, 3.769], [7.433, 0.869, 5.871]], "In": [[6.936, 8.37, 2.45], [0.92, 6.151, 5.571], [6.432, 8.185, 5.759], [8.761, 6.216, 4.651], [2.842, 0.4, 9.557], [4.397, 2.377, 2.083], [9.354, 6.444, 7.75], [6.708, 5.151, 7.809], [0.723, 8.069, 2.915], [2.799, 4.97, 0.734], [5.62, 7.863, 9.081], [0.374, 2.518, 0.329], [9.949, 0.786, 8.453], [6.664, 10.835, 8.597], [10.15, 0.772, 3.213], [5.13, 2.703, 9.989], [3.376, 8.079, 0.69], [4.667, 2.427, 6.914], [0.822, 8.822, 8.28], [5.967, 5.52, 0.629], [8.546, 4.013, 10.357], [0.594, 9.697, 0.376], [3.59, 9.197, 6.488], [1.718, 3.443, 8.193], [0.314, 6.508, 10.717], [9.612, 9.286, 5.466], [3.233, 6.013, 8.42], [0.201, 4.748, 2.528], [8.466, 8.305, 10.628], [10.251, 3.132, 5.41]], "O": [[4.891, 9.201, 4.729], [10.813, 10.42, 6.884], [2.655, 2.361, 6.263], [7.976, 9.753, 1.25], [2.021, 9.276, 1.847], [3.847, 9.772, 10.391], [10.566, 6.485, 3.674], [2.256, 7.256, 4.342], [5.518, 9.264, 7.469], [10.389, 4.575, 0.35], [8.557, 1.86, 4.813], [8.874, 10.376, 9.674], [1.361, 6.288, 1.608], [6.666, 1.053, 10.745], [1.692, 2.147, 9.775], [10.273, 7.576, 9.191], [6.027, 3.856, 6.303], [3.822, 4.559, 4.306], [6.43, 9.441, 10.133], [6.438, 4.319, 9.742], [4.078, 6.315, 1.919], [7.579, 7.071, 9.136], [9.887, 3.228, 3.087], [10.589, 7.701, 6.429], [5.111, 8.909, 1.676], [10.692, 0.575, 1.145], [2.546, 10.733, 7.599], [3.243, 1.755, 3.649], [5.075, 6.493, 7.559], [4.574, 3.912, 0.701], [7.604, 4.723, 4.039], [10.283, 8.121, 0.898], [5.338, 0.45, 2.481], [8.764, 4.571, 8.398], [4.04, 1.283, 0.265], [9.987, 5.089, 6.018], [9.472, 2.063, 10.253], [3.887, 3.707, 8.485], [1.837, 5.156, 9.851], [5.884, 3.056, 3.391], [4.916, 1.127, 8.56], [0.686, 10.608, 9.505], [2.612, 10.469, 5.036], [8.301, 1.233, 2.245], [5.524, 6.529, 4.463], [7.995, 8.128, 4.181], [7.682, 6.637, 6.45], [1.725, 3.395, 1.679], [4.4, 6.642, 10.317], [1.046, 4.23, 4.474], [10.577, 9.751, 3.728], [1.706, 8.077, 10.255], [7.477, 3.964, 1.165], [7.773, 10.013, 6.031], [2.434, 7.81, 7.427], [5.554, 0.969, 5.601], [0.148, 2.163, 7.277], [0.461, 1.512, 4.644], [1.808, 5.158, 7.121], [7.376, 6.942, 1.032], [7.909, 1.228, 7.656]], "Sn": [[4.357, 0.084, 4.172], [5.345, 10.586, 0.57], [7.849, 3.071, 2.929], [1.382, 0.658, 6.193], [8.553, 0.515, 0.396]]}}, "run_times": ["r²SCAN response to a field in our DFT code, 4 runs (97 to 100 atoms): 27 to 30 s each on one H100."]}